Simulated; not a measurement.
{"formula": "HoCu4Au", "space_group": "F-43m", "property": "electric field gradients and quadrupole couplings", "method": {"name": "r²SCAN", "program": "our DFT code", "known_error": "In our tests on 74 crystals, 83 quadrupole couplings of various elements lay typically 10% from the measured ones, and within 25% four times in five, though small ones can be far off."}, "notes": ["The gradients are for atoms at rest. Vzz is the tensor's principal value of largest size. A coupling is the size of eQVzz/h, for the isotope's tabulated quadrupole moment Q (Stone, IAEA, INDC(NDS)-0833, 2021).", "Spin–orbit coupling is left out, which can move the gradients at and beside Au. In our tests it moved some heavy elements' by next to nothing, and Bi's in Bi₂Se₃ by over half.", "In our tests on five metals of lanthanides with 4f in the core, each relaxed in both codes, our DFT code's and VASP's gradients at atoms other than the lanthanide and Pt differed by up to a quarter, and small ones and their asymmetries by more.", "Any hyperfine field from the 4f moments of Ho is left out.", "The remaining notes are on the crystal's structure and ground state.", "Ho is calculated as trivalent, with its 4f electrons held in the core, so their moment and levels are left out. Its PAW file is pslibrary's, regenerated with an added f projector that was set by agreement with VASP.", "The ground state's values with spin–orbit coupling are our DFT code's without it, plus the changes that VASP finds in r²SCAN, since our DFT code can't add it with our PAW files that hold 4f electrons in the core."], "values": {"sites": {"Ho": {"Vzz_1e21_V_per_m2": 0.0}, "Cu": {"Vzz_1e21_V_per_m2": -3.78, "asymmetry": 0.0, "Vzz_axis": "along ⟨111⟩", "isotope": "63Cu", "quadrupole_coupling_size_MHz": 20.1, "highest_NQR_line_MHz": 10.1}, "Au": {"Vzz_1e21_V_per_m2": 0.0}}}, "structure": {"cell": {"a": 7.035}, "sites": [["Ho", "4a", 0, 0, 0], ["Cu", "16e", 0.6242, 0.6242, 0.6242], ["Au", "4c", 0.25, 0.25, 0.25]], "relaxed_in": "r²SCAN", "starting_structure": "a calculated one from the Materials Project"}, "ground_state": {"method": "r²SCAN", "program": "our DFT code", "energy_above_hull_meV_per_atom": 0, "magnetic_order_without_4f_moments": "none"}, "notes_on_the_results": {"notes": ["Among the atoms of Cu, Vzz lies along 4 different directions.", "By Löwdin's projections, Cu's d orbitals hold 9.76 electrons, and dxy + dx²−y² − (dxz + dyz)/2 − dz² is 0.00, with z along the axis of Vzz. These counts move charge from anions to cations, so they compare only between sites with like neighbours, and to about 0.03 electron. A positive imbalance makes Vzz more positive, but uneven p orbitals, which aren't counted, often outweigh it."]}, "run_times": {"this_property": ["Our DFT code, r²SCAN single point with electric field gradients, 2 runs (6 atoms): 17 s (13×13×13 k-mesh) and 34 s (17×17×17 k-mesh) on 4 vCPUs (AMD EPYC).", "Our DFT code, r²SCAN single point (6 atoms, 1,024 k-points): 15 s on 4 vCPUs (AMD EPYC).", "Together these used 4.4 vCPU-minutes."]}}